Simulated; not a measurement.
{"formula": "Na3BiCl6", "space_group": "R-3", "property": "refractive index and optical absorption", "method": {"name": "r²SCAN with spin–orbit coupling, by independent particles, with the shift that would give HSE06's gap without the coupling, and without excitons, local fields or phonons", "program": "dft", "known_error": "In our tests it missed 15 measured gaps of compounds of Tl, Pb or Bi by 0.4 eV on average, mostly too low, and eight refractive indices were 4% too high."}, "notes": ["Each transition is smeared by 0.1 eV, which limits how well an onset is placed.", "The remaining notes are on the crystal's structure and ground state.", "Without spin–orbit coupling, the gap in r²SCAN+rVV10 of a compound of Pb, Bi or Po can be far wider than the real one, as it is in PbTe and Bi₂Te₃.", "With spin–orbit coupling a gap in r²SCAN+rVV10 is usually too narrow, so it needn't be nearer the real one than the gap without."], "caution": "The crystal's structure or ground state is in some doubt; see the notes after the results.", "values": {"refractive_index_at_long_wavelengths": 1.82, "electronic_permittivity": 3.31, "refractive_index_at_589_nm": 1.89, "refractive_index_at_589_nm_by_polarisation": {"across c": 1.87, "along c": 1.92}, "birefringence_at_long_wavelengths": 0.048, "birefringence_at_589_nm": 0.055, "abbe_number": 16, "onset_of_direct_absorption_at_1_per_μm_eV": 4.03, "onset_above_band_gap_eV": 0.19, "onset_of_direct_absorption_at_10_per_μm_eV": 4.03, "direct_absorption_at_589_nm_per_μm": 0, "efficiency_of_an_ideal_solar_cell_0.5_μm_thick_by_direct_absorption_percent": 0.0}, "structure": {"cell": {"a": 6.973, "c": 19.051}, "sites": [["Na", "3a", 0, 0, 0], ["Na", "6c", 0, 0, 0.3076], ["Bi", "3b", 0, 0, 0.5], ["Cl", "18f", 0.0197, 0.3164, 0.5876]], "relaxed_in": "r²SCAN+rVV10", "starting_structure": "a calculated one, made by putting other elements into a structure from the Materials Project or the Crystallography Open Database and relaxing it with the learned potential PET-OMat"}, "ground_state": {"method": "r²SCAN+rVV10", "program": "dft", "energy_above_hull_meV_per_atom": 20, "magnetic_order": "none"}, "notes_on_the_results": {"notes": ["Every transition is moved up by 0.54 eV, which without the coupling would make the least direct gap 5.17 eV, as in HSE06. The coupling narrows r²SCAN's least direct gap by 1.15 eV, to 3.49 eV, which the shift makes 4.03 eV. It narrows r²SCAN's band gap by 1.11 eV, and the same change turns the 4.94 eV in HSE06 into 3.83 eV.", "Up to 11 eV, the mean ε₂, smoothed by 0.1 eV, has peaks of 4.7 at 4.1 eV, 3.6 at 5.3 eV, 4.2 at 5.9 eV and 4.0 at 7.2 eV.", "Without the coupling, by the same functional and shift, absorption would reach 1 per μm at 5.17 eV, which is 0.23 eV above its band gap of 4.94 eV; the index at 589 nm would be 1.84; the Abbe number would be 23.3; a film's efficiency would be 0.0%.", "The remaining notes are on the crystal's structure and ground state.", "Another structure of this formula, one built by analogy with a form of Na₃GdI₆, in space group C2, lies 11 meV per atom below the crystal."]}, "run_times": {"this_property": ["r²SCAN single point, 2 runs (10 atoms): 8 s (50 k-points) and 17 s (162 k-points) on 4 vCPUs (Intel Xeon).", "r²SCAN single point with band energies, 2 runs (10 atoms, 50 k-points): 12 s (bands at 17 k-points) and 21 s (bands at 41 k-points) on 4 vCPUs (Intel Xeon).", "HSE06 single point with band energies (10 atoms, 25 k-points, bands at 3 k-points): 11 s on 16 vCPUs (Intel Xeon).", "r²SCAN+SOC single point with band energies (10 atoms, 50 k-points, with a search for the band edges over many further k-points): 16 s on 16 vCPUs (Intel Xeon).", "r²SCAN+SOC single point with independent-particle optics (10 atoms, 98 k-points, 2,646-point k-mesh for the optics, 182 bands): 8.4 min on 16 vCPUs (Intel Xeon).", "r²SCAN single point with independent-particle optics (10 atoms, 98 k-points, 2,646-point k-mesh for the optics, 91 bands): 99 s on 16 vCPUs (Intel Xeon).", "r²SCAN single point with independent-particle optics (10 atoms, 4×4×4 k-mesh, 91 bands, k·p interpolation between the k-points): 38 s on 4 vCPUs (Intel Xeon).", "Together these used 2.9 vCPU-hours."]}}